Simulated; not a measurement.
{"formula": "Sc2Pt3Sn", "space_group": "P-3m1", "property": "optical response and colour of a metal", "method": {"name": "r²SCAN", "program": "dft", "known_error": "In our tests on 21 metals, its reflectance near 633 nm missed the measured one by 4 percentage points in the median, but by 19 to 28 in copper, TiN and AuAl₂, and in an earlier test by 38 in VN."}, "notes": ["The spectrum is that of independent particles, without local fields or spin–orbit coupling. The free electrons' damping isn't calculated, but taken as 0.1 eV. The transitions between bands are smeared by 0.1 eV, and their lifetimes, which would smooth peaks and dips, are left out.", "A reflectance is a flat surface's at normal incidence, and the colour is that of its mirror reflection in daylight. They and ε are means over polarisations. The film is free-standing and has that mean ε, and the sunlight is AM1.5G. The sphere is far smaller than the wavelength, and a value for a range is a mean over photon energy. The dip is the lowest clear local minimum from 390 to 750 nm, and its place is only rough.", "The lowest plasmon is taken as the first energy at which ε₁ rises through zero with an ε₂ under 2, or under 5 if that zero is sharp. The strongest peak of energy loss can lie far higher. Over 8 eV ε₁ often grazes zero, so the plasmon can be many eV wide, and another zero could have counted. Its energy hasn't been tested against measurement."], "structure": {"cell": {"a": 4.625, "c": 11.538}, "sites": [["Sc", "1a", 0, 0, 0], ["Sc", "1b", 0, 0, 0.5], ["Sc", "2d", "1/3", "2/3", 0.1713], ["Pt", "2c", 0, 0, 0.2418], ["Pt", "2d", "1/3", "2/3", 0.4286], ["Pt", "2d", "1/3", "2/3", 0.9302], ["Sn", "2d", "1/3", "2/3", 0.6699]], "relaxed_in": "r²SCAN", "starting_structure": "a calculated one from the Alexandria database"}, "values": {"unscreened_plasma_energy_of_free_electrons_eV": 3.86, "polarisation_of_plasmon_and_onset": "none, as they are those of the mean ε", "lowest_plasmon_eV": 12.78, "interband_onset_eV": null, "reflectance_percent": {"450 nm": 33, "550 nm": 48, "633 nm": 57, "650 nm": 59}, "permittivity_at_633_nm": {"ε1": -5.7, "ε2": 11}, "dip_in_reflectance": {"wavelength_nm": 450, "reflectance_percent": 33}, "interband_ε2": {"0.5 eV": 106, "0.75 eV": 79, "1 eV": 50, "1.25 eV": 25, "1.5 eV": 12, "2 eV": 10, "3 eV": 8.5, "5 eV": 13}, "plasmonic_quality_−ε1/ε2_at_633_nm": 0.54, "colour_CIELAB": {"L*": 75, "a*": 4, "b*": 18, "C*": 18}, "sunlight_absorbed_by_an_opaque_piece_percent": 37, "daylight_through_a_10_nm_film_percent": 44, "width_of_hyperbolic_range_eV": 0.0, "absorption_of_a_small_sphere_in_water_um2_per_um3": {"400 to 700 nm": 24, "700 to 1350 nm": 4.7}, "mean_interband_ε2_from_800_to_2500_nm": 50}, "ground_state": {"method": "r²SCAN", "program": "dft", "energy_above_hull_meV_per_atom": 91, "magnetic_order": "none"}, "notes_on_the_results": {"notes": ["The free electrons' plasma energy is 3.86 eV (3.9 across c and 3.8 along c). The mean ε₁ first rises through zero at 2.49 eV, but with an ε₂ of 7.3 that is too damped to count as a plasmon. The lowest zero that is sharp, or has little loss, is the plasmon at 12.78 eV.", "Up to 8 eV, the mean ε₂ of the transitions between bands has a local peak of 14 at 4.6 eV. It is already over 1 at 0.3 eV, the lowest energy that is looked at, so no onset is given. A clear window, in which it stays under 1 just above the plasmon, is looked for only where the plasmon lies under 5 eV.", "At 633 nm, depending on the polarisation, it reflects 59% across c and 53% along c, a contrast of 7 points by the unrounded values.", "Between 0.5 and 5 eV, a small sphere of it in water absorbs with its most prominent peak at 2.42 eV, where its cross-section for each volume is 31 μm² per μm³ and ε is −1.5 + 7.0i for the polarisation that absorbs most. By 5 eV that cross-section has risen further, to 40. The sphere's plasmon needs ε₁ near −3.5 and a small ε₂.", "From 5.06 eV to 5.28 eV, ε₁ is negative for one polarisation and positive for another, and that is the widest of several such stretches. But to count as hyperbolic it has to be larger in size than ε₂ in both, and no such range is 0.05 eV wide. Within that stretch it comes nearest at 5.20 eV, where ε is −1.2 + 12i across c and 0.33 + 12i along c."]}, "run_times": {"this_property": ["r²SCAN single point with independent-particle optics (12 atoms, 400 k-points, 204 bands, k·p interpolation between the k-points): 1.8 min on 4 vCPUs (Intel Xeon)."]}}